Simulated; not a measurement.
{"formula": "BaZn3", "space_group": "P6_3/mmc", "property": "plasma frequency and Fermi velocity", "method": {"name": "r²SCAN", "program": "The DFT code and BoltzTraP2 26.3.1", "known_error": "In our tests on 28 metals, its plasma frequencies missed the measured ones by 13% in the median and were mostly too high, most of all in the magnets Fe and FeSn, at 1.7 and 2.6 times the measured."}, "notes": ["BoltzTraP2 interpolated the bands from 576 irreducible k-points. The sums over the Fermi surface are at 300 K, without spin–orbit coupling. The plasma frequency is Drude's, unscreened. All electrons are taken to have one mean free path λ, which isn't calculated. Correlations that make electrons heavier are left out."], "caution": "Some of these results are doubtful; see the notes after them.", "structure": {"cell": {"a": 7.473, "c": 4.249}, "sites": [["Ba", "2c", "1/3", "2/3", 0.25], ["Zn", "6h", 0.8816, 0.7632, 0.25]], "relaxed_in": "r²SCAN", "starting_structure": "a calculated one from the Alexandria database"}, "values": {"plasma_frequency_eV": 3.44, "rms_fermi_velocity_1e5_m_per_s": 4.91, "resistivity_times_mean_free_path_1e-16_ohm_m2": 24.1, "lowest_plasma_frequency_eV": 1.56, "highest_plasma_frequency_eV": 5.54, "resistivity_times_mean_free_path_along_best_axis_1e-16_ohm_m2": 10.6, "resistivity_times_mean_free_path_along_worst_axis_1e-16_ohm_m2": 67.1}, "ground_state": {"method": "r²SCAN", "program": "dft", "energy_above_hull_meV_per_atom": 59, "magnetic_order": "none"}, "notes_on_the_results": {"notes": ["The plasma frequency is 1.56 eV in the ab plane and 5.54 along c, with a root mean square of 3.44. On their own k-mesh, these sums have 0.48 states per eV and atom at the Fermi level.", "The resistivity times λ is 67.1 × 10⁻¹⁶ Ω m² in the ab plane and 10.6 along c, with a harmonic mean of 24.1.", "Its free electrons move almost only along one direction. Such a metal often opens a gap by a Peierls distortion, which needs a larger cell or less symmetry than the relaxation allows.", "The remaining notes are on the crystal's structure and ground state.", "Another structure of this formula, one from OQMD in space group Pmmn, lies 37 meV per atom below the crystal."]}, "run_times": {"this_property": ["r²SCAN single point with band energies, 2 runs (8 atoms, 243 k-points): 16 s (bands at 48 k-points) and 36 s (bands at 108 k-points) on 4 vCPUs (Intel Xeon).", "r²SCAN single point with band energies, 5 runs (8 atoms, 243 k-points): from 14 s (bands at 240 k-points) to 28 s (bands at 576 k-points) on 16 vCPUs (Intel Xeon), summing to 99 s.", "BoltzTraP2, band interpolation and Boltzmann transport, 4 runs (8 atoms): from 5 s (6 bands, 48 irreducible k-points) to 7 s (7 bands, 576 irreducible k-points) on 4 vCPUs (Intel Xeon), summing to 22 s.", "Together these used 31 vCPU-minutes."]}}